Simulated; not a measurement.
{"formula": "YAgGe", "space_group": "P-62m", "property": "plasma frequency and Fermi velocity", "method": {"name": "r²SCAN", "program": "The DFT code and BoltzTraP2 26.3.1", "known_error": "In our tests on 28 metals, its plasma frequencies missed the measured ones by 13% in the median and were mostly too high, most of all in the magnets Fe and FeSn, at 1.7 and 2.6 times the measured."}, "notes": ["BoltzTraP2 interpolated the bands from 592 irreducible k-points. The sums over the Fermi surface are at 300 K, without spin–orbit coupling. The plasma frequency is Drude's, unscreened. All electrons are taken to have one mean free path λ, which isn't calculated. Correlations that make electrons heavier are left out."], "caution": "Some of these results are doubtful; see the notes after them.", "values": {"plasma_frequency_eV": 1.28, "rms_fermi_velocity_1e5_m_per_s": 3.71, "resistivity_times_mean_free_path_1e-16_ohm_m2": 122, "lowest_plasma_frequency_eV": 0.83, "highest_plasma_frequency_eV": 1.89, "resistivity_times_mean_free_path_along_best_axis_1e-16_ohm_m2": 61.0, "resistivity_times_mean_free_path_along_worst_axis_1e-16_ohm_m2": 241}, "structure": {"cell": {"a": 7.144, "c": 4.206}, "sites": [["Y", "3f", 0.4147, 0, 0], ["Ag", "3g", 0.7493, 0, 0.5], ["Ge", "1a", 0, 0, 0], ["Ge", "2d", "1/3", "2/3", 0.5]], "relaxed_in": "r²SCAN", "starting_structure": "a calculated one from the Materials Project"}, "ground_state": {"method": "r²SCAN", "program": "dft", "energy_above_hull_meV_per_atom": 0, "magnetic_order": "none"}, "notes_on_the_results": {"notes": ["The plasma frequency is 0.83 eV in the ab plane and 1.89 along c, with a root mean square of 1.28. On their own k-mesh, these sums have 0.095 states per eV and atom at the Fermi level.", "The resistivity times λ is 241 × 10⁻¹⁶ Ω m² in the ab plane and 61.0 along c, with a harmonic mean of 122.", "In this method it has few carriers, whose number rests on a slight overlap of the bands, so these figures are only rough.", "The remaining notes are on the crystal's structure and ground state.", "Learned potentials relaxed some other structures of this formula and put them higher, and DFT didn't calculate them, so one may still be lower."]}, "run_times": {"this_property": ["r²SCAN single point with band energies (9 atoms, 360 k-points, bands at 48 k-points): 27 s on 4 vCPUs (AMD EPYC).", "r²SCAN single point with band energies, 6 runs (9 atoms, 360 k-points): from 14 s (bands at 108 k-points) to 27 s (bands at 592 k-points) on 16 vCPUs (AMD EPYC), summing to 2.0 min.", "BoltzTraP2, band interpolation and Boltzmann transport, 4 runs (9 atoms): from 3 s (5 bands, 48 irreducible k-points) to 4 s (6 bands, 592 irreducible k-points) on 4 vCPUs (Intel Xeon), summing to 13 s.", "Together these used 34 vCPU-minutes."]}}